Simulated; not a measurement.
{"property": "core-level binding energies and their shifts (XPS)", "surface": "bare Ir(111)", "species": "XeF2 (xenon difluoride), after a reaction on the surface. It is split into Xe (bonded to the surface's Ir) and 2 × F (bonded to the surface's Ir). Within the adsorbate 2 Xe–F bonds opened.", "structure_from": "r²SCAN+rVV10 in our DFT code relaxed it, after a search with a learned potential. That search was for the whole adsorbate and met this product on the way, so other products may lie lower, and the barrier to it wasn't calculated. In that functional it lies at -4.11 eV from the clean slab and the free adsorbate.", "series": ["Core levels of the products of the adsorption of fluorinating gases on bare Ir(111), changing the gas", "Core levels of the products of the adsorption of XeF2 on the close-packed faces of bare metals, changing the metal"], "slab": "The slab was cut from the bulk crystal, with 4 atomic layers. The lowest 2 are held at the bulk's places. Here its cell has 64 Ir, Xe and 2 F in all, on 1.02 nm², which makes 0.98 of the added species per nm².", "definition": "A binding energy is the energy that takes one electron out of that atom's core shell, with the other electrons relaxed and the nuclei held, as in the main line of an X-ray photoelectron spectrum (XPS). It counts from the Fermi level. For a shift from a gas, the clean face's work function is added. A shift is this line less the other, so that a positive one is a higher binding energy. Its initial-state part is the change in the depth of the shell's Kohn–Sham level without a hole, and its final-state part is the rest, which is negative where the hole is better screened. Satellites, multiplets and vibrations are left out.", "method": "Plane-wave PAW DFT in VASP 6.6.1, in r²SCAN, RPBE and PBEsol, all on that one structure, with a cutoff of 450 eV, real-space projectors, Gaussian smearing of 0.15 eV, a shifted 3×3 mesh, and the Coulomb kernel cut off across the vacuum. The PAW files are Ir, Xe_GW and F. Each energy is the difference of two self-consistent total energies, with and without the hole (ΔSCF). The hole is spherical and has no spin, and the rest of the core is frozen. The runs have no spin. The electron goes to the Fermi level. Our own classical correction, for a charge and its mirror image with the calculated dipole, takes out the repulsion of the hole's periodic images. Charges are Bader's, from critic2, and count the hole's own. They're only a rough guide to a shift, since a hole makes its atom's basin swell, and the border between two atoms of one element moves easily. So a species' gain of Bader electrons overstates what the hole draws from the slab, most of all where its atom is bonded to the surface. A bond here is a distance within about 0.4 Å of the sum of two covalent radii.", "scale": "The calculation gives only differences, so each functional is made to match one measured line of each element, which no shift depends on: Xe 3d5/2 at 676.7 eV in Xe gas (as given by Schippers et al., 2014); F 1s at 694.31 eV in HF gas (as given by Beach, 1985); Ir 4f7/2 at 60.8 eV from the Fermi level in iridium (as given by the X-Ray Data Booklet).", "known_errors": "Our lab check was on faces of metals, clean and with atoms or small molecules. r²SCAN missed 19 measured shifts of the substrate's own top atoms by 0.07 eV on average, or 20% of their mean size (RPBE by 0.06 eV and PBEsol by 0.06 eV), and by 0.1 at most, and had the right sign in 15 of the 15 of 0.2 eV or more. It missed 34 binding energies by 0.20 eV on average, or 0.05% (RPBE by 0.26 eV and PBEsol by 0.27 eV), and by 0.7 at most. In a change of those from one species or surface to another it missed by 0.29 eV, or 23% of the changes' mean size. That met our own marks. It had no case like this one, with such a species on this sort of substrate, so these values' errors may be larger. On the molecules by which we chose the PAW files, r²SCAN's shifts differed on average from those of all-electron PySCF, whose whole core relaxes, by 0.04 eV for Xe (1%; 2 molecules; 0.05 eV in the final-state part alone) and 0.03 eV for F (3%; 8 molecules; 0.01 eV in the final-state part alone). No all-electron calculation has tested the frozen core of Ir. In tests on Al, Cu or Ru, a line moved by 0.02 eV on average and 0.07 at most with the holes twice as far apart, at the same coverage (6 holes, in PBEsol); by 0.01 eV on average and 0.02 at most with a finer k-mesh (6 holes, in PBEsol); by 0.04 eV on average and 0.14 at most with a cutoff of 600 eV and exact projectors (6 holes, in r²SCAN). At the top of a tall species the holes' distance moved one by 0.11 eV. No thicker slab of a metal was tested. No shift of a surface species from a free molecule was checked against measurements, and such a one also has the error of the face's vacuum level. The lines are for this coverage, and include the field of the species in the other cells. In three PBEsol tests outside metals, a quarter of the coverage moved a line by 0.14 to 0.37 eV, or 14 to 27% of the species' change to the vacuum level. A line also depends on its structure: bonds 0.02 Å shorter moved one molecule's Hf 4f by 0.22 eV.", "substrate": {"about": "Its own lines are of a hole in a supercell of 64 atoms of the bulk crystal, at the slab's calculated lattice. The scales' crystals have lattices of their own, so even a pure metal's line can differ a little from the one that sets its scale.", "binding_energy_eV": {"Ir 4f7/2": {"r²SCAN": 60.81, "RPBE": 60.81, "PBEsol": 60.81}}, "clean_face's_work_function_eV": {"r²SCAN": 5.56, "RPBE": 5.35, "PBEsol": 5.64}, "work_function_with_the_species_in_r²SCAN_eV": 5.63}, "lines": [{"line": "Xe 3d5/2", "atom": "Xe1", "which_is": "Xe, bonded to Ir of the surface", "atoms_like_it_with_itself": 1, "bond_lengths_ang": {"surface Ir": [3.01]}, "height_over_the_clean_face's_outermost_heavy_atom_ang": 3.0, "binding_energy_eV": {"r²SCAN": 669.07, "RPBE": 669.16, "PBEsol": 669.03}, "shifts": [{"from": "free XeF2's Xe bonded to 2 F", "eV": {"r²SCAN": -4.98, "RPBE": -4.95, "PBEsol": -4.8}, "initial-state_part_in_r²SCAN_eV": -2.33, "final-state_part_in_r²SCAN_eV": -2.65}], "in_r²SCAN": {"bader_charge_without_and_with_the_hole_e": [0.14, 0.85], "species'_gain_of_bader_electrons_with_the_hole": 0.39, "correction_for_the_hole's_images_already_included_eV": -0.09}}, {"line": "F 1s", "atom": "F2", "which_is": "F, bonded to Ir of the surface", "atoms_like_it_with_itself": 2, "bond_lengths_ang": {"surface Ir": [1.94]}, "height_over_the_clean_face's_outermost_heavy_atom_ang": 2.0, "binding_energy_eV": {"r²SCAN": 681.85, "RPBE": 681.96, "PBEsol": 682.05}, "shifts": [{"from": "free XeF2's F bonded to Xe", "eV": {"r²SCAN": -3.93, "RPBE": -3.96, "PBEsol": -3.77}, "initial-state_part_in_r²SCAN_eV": -0.79, "final-state_part_in_r²SCAN_eV": -3.14}], "in_r²SCAN": {"bader_charge_without_and_with_the_hole_e": [-0.58, 0.0], "species'_gain_of_bader_electrons_with_the_hole": 0.48, "correction_for_the_hole's_images_already_included_eV": -0.01}}, {"line": "Ir 4f7/2", "atom": "Ir3", "which_is": "surface Ir bonded to 9 Ir, and to Xe of the species", "atoms_like_it_with_itself": 1, "bond_lengths_ang": {"Ir": "2.68 to 2.77", "species Xe": [3.01]}, "height_over_the_clean_face's_outermost_heavy_atom_ang": 0.0, "binding_energy_eV": {"r²SCAN": 60.36, "RPBE": 60.36, "PBEsol": 60.38}, "shifts": [{"from": "the substrate's own line", "eV": {"r²SCAN": -0.45, "RPBE": -0.45, "PBEsol": -0.42}, "initial-state_part_in_r²SCAN_eV": -0.43, "final-state_part_in_r²SCAN_eV": -0.02}], "in_r²SCAN": {"bader_charge_without_and_with_the_hole_e": [-0.01, -0.17], "correction_for_the_hole's_images_already_included_eV": 0.0}}, {"line": "Ir 4f7/2", "atom": "Ir4", "which_is": "surface Ir bonded to 9 Ir, and to F of the species", "atoms_like_it_with_itself": 2, "bond_lengths_ang": {"Ir": "2.67 to 2.77", "species F": [1.94]}, "height_over_the_clean_face's_outermost_heavy_atom_ang": 0.0, "binding_energy_eV": {"r²SCAN": 60.91, "RPBE": 60.91, "PBEsol": 60.92}, "shifts": [{"from": "the substrate's own line", "eV": {"r²SCAN": 0.1, "RPBE": 0.1, "PBEsol": 0.11}, "initial-state_part_in_r²SCAN_eV": 0.1, "final-state_part_in_r²SCAN_eV": 0.0}], "in_r²SCAN": {"bader_charge_without_and_with_the_hole_e": [0.32, 0.13], "correction_for_the_hole's_images_already_included_eV": 0.0}}], "agreement_of_the_functionals": {"shifts_whose_sign_they_agree_on": 3, "shifts_whose_sign_they_disagree_on": 0, "other_shifts_within_0.1_eV_of_zero_in_one_or_more": 1, "their_mean_span": "0.10 eV, or 4% of the shifts' mean size"}, "clean_face's_top_atoms'_binding_energies_in_r²SCAN_eV": ["Ir bonded to 9 Ir, 0.0 Å deep: 60.34", "Ir bonded to 12 Ir, 2.2 Å deep: 60.96"], "structure": {"about": "In Å, with z along the outward normal. The atoms with lines are numbered, and the rest of the species and the slab's nearest atoms follow.", "cell_ang": [[10.844, 0.0, 0.0], [-5.422, 9.391, 0.0], [0.0, 0.0, 20.0]], "atoms": ["Xe1 0.00 0.00 0.00", "F2 1.45 2.63 -1.05", "Ir3 0.00 0.17 -3.00", "Ir4 1.39 2.56 -2.99", "F -1.46 2.63 -1.05", "Ir -1.38 2.56 -2.99", "Ir 2.70 3.33 -5.19", "Ir 0.00 -1.35 -5.21", "Ir -1.35 1.00 -5.17", "Ir 1.35 1.00 -5.17", "Ir 0.00 3.32 -5.15", "Ir 1.36 -2.15 -3.05", "Ir -1.36 -2.15 -3.05", "Ir 2.72 4.93 -3.05", "Ir 4.10 2.55 -3.05", "Ir -2.74 0.18 -3.05", "Ir 2.74 0.18 -3.05", "Ir 0.00 4.95 -3.05", "Ir 2.70 -4.46 -3.05", "Ir 6.75 2.55 -3.05"]}, "run_times": ["the ground state of a slab in VASP, in PBEsol and then RPBE and then r²SCAN (67 atoms): 2,283 s on 16 vCPUs (AMD EPYC).", "a core hole of a slab in VASP, in PBEsol and then RPBE and then r²SCAN, 4 runs (67 atoms): 1,366 to 1,853 s each on 16 vCPUs (AMD EPYC, Intel Xeon)."]}